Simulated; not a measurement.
{"formula": "Fr4Np3Si4O17", "space_group": "C2/m", "property": "orbital make-up of the electronic states", "method": {"name": "r²SCAN+U (U = 1 eV on Np), with Löwdin's projections of the states", "program": "dft", "known_error": "We haven't tested it with a U on an f shell, and without a U another choice of orbitals often changes a share by 10 to 60% of itself, and typically moves a centre by 0.1 eV, or by 0.3 for an early metal's d and 0.7 for a metal's p."}, "notes": ["The DFT code projects the states on free atoms' orbitals, made orthogonal by Löwdin's method, and our own script averages over energy, so counts and shares are approximate.", "A shell's centre is the mean energy of the middle 80% of its filled states, over all its element's atoms, and its marks are the means around their 10% and 90% points. Its count includes its share of the bonds, so a formally empty shell has one too.", "What a shell has below the lowest energy that is counted, as in the 2s bands of N, O and F, is left out, so its count can be short.", "Energies are from the valence-band top, and states are counted down to −12 eV. A shell may have gaps between its marks, so its centre is a mean and needn't be a level. Weight in a distant band can pull a mark far out, and the centre too.", "The U lowers the filled states of the shell that it acts on and raises the empty ones, so these figures depend on its size.", "In reality the 5f states of Np are much changed by spin–orbit coupling and by correlation, which are left out, so their figures are only a rough guide.", "The shares of the highest filled and the lowest empty state are means over any states that are degenerate with them. Those within 0.3 eV can differ, since a flatter band nearby can outweigh that state.", "The rest of the states lies in shells that aren't named, such as most elements' outer s, or in no orbital, as between the atoms. Most metals' empty p shells aren't projected on, so their neighbours' counts and shares take in part of that weight.", "The d shell of Np is wide enough to take in part of the neighbours' states, so its weight in the filled states can be too high.", "The remaining notes are on the crystal's structure and ground state.", "Nearly all the compounds of Fr from which the hull is built are copies of like elements' compounds, so a missing competing phase is likelier than usual.", "The ground state's moments on neptunium are the spins alone, without the orbital moments that spin–orbit coupling brings. The real moments on neptunium, and their order, may be quite different, or they may vanish.", "r²SCAN+U can choose the wrong magnetic order, or give one to a crystal that really has none."], "caution": "The crystal's structure or ground state is in some doubt; see the notes after the results.", "values": {"filled_shells": {"Np 6d": {"electrons_per_atom": 1.5, "centre_eV": -4.15, "lower_mark_eV": -6.3, "upper_mark_eV": -2.5}, "Np 5f": {"electrons_per_atom": 3.6, "centre_eV": -1.57, "lower_mark_eV": -3.6, "upper_mark_eV": -0.3}, "Si 3p": {"electrons_per_atom": 0.9, "centre_eV": -5.03, "lower_mark_eV": -7.3, "upper_mark_eV": -2.8}, "O 2p": {"electrons_per_atom": 4.9, "centre_eV": -3.26, "lower_mark_eV": -6.0, "upper_mark_eV": -1.6}}, "shares_within_0.3_eV_of_the_valence_band_top_percent": {"Np 5f": 84, "O 2p": 13, "the rest": 2}, "shares_within_0.3_eV_of_the_conduction_band_bottom_percent": {"Np 5f": 74, "O 2p": 22, "Np 6d": 1, "the rest": 2}, "shares_of_the_highest_filled_state_percent": {"Np 5f": 82, "O 2p": 16, "the rest": 2}, "shares_of_the_lowest_empty_state_percent": {"Np 5f": 75, "O 2p": 21, "Np 6d": 2, "the rest": 2}, "other_spins_edge_below_the_valence_band_top_eV": 0.37, "other_spins_edge_above_the_conduction_band_bottom_eV": 1.45, "top_and_bottom_have_opposite_spins": false}, "structure": {"cell": {"a": 11.59, "b": 7.607, "c": 11.909, "beta": 106.33}, "sites": [["Fr", "4i", 0.3207, 0, 0.4805], ["Fr", "4i", 0.3516, 0, 0.0785], ["Np", "2a", 0, 0, 0], ["Np", "4i", 0.0502, 0, 0.6856], ["Si", "8j", 0.1591, 0.2948, 0.2331], ["O", "2c", 0, 0, 0.5], ["O", "4i", 0.0884, 0, 0.8781], ["O", "4i", 0.3874, 0, 0.7838], ["O", "8j", 0.0899, 0.2012, 0.319], ["O", "8j", 0.1234, 0.2033, 0.1052], ["O", "8j", 0.1963, 0.2002, 0.7052]], "relaxed_in": "r²SCAN+U (U = 1 eV on Np)", "starting_structure": "a guess, made by putting other elements into another crystal's structure, with its cell estimated from like compounds, by learned potentials and a fit to DFT's volumes"}, "ground_state": {"method": "r²SCAN+U", "program": "dft", "energy_above_hull_meV_per_atom": 0, "magnetic_order": "ferrimagnetic", "kind_of_order_is_decided_in_this_method": false}, "notes_on_the_results": {"notes": ["The remaining notes are on the crystal's structure and ground state.", "The magnetic order is undecided, since the lowest states are too close to rank with confidence.", "An order of the f orbitals strains the crystal by up to 0.2% and shifts atoms by up to 0.04 Å, which is averaged out in the structure that is given.", "The electrons with a U may settle in several states, and this is the lowest that a search found in this cell."]}, "run_times": {"this_property": ["r²SCAN+U single point with density of states (28 atoms, 75 k-points, 405-point k-mesh for the density of states, spin-polarised): 9.2 min on 16 vCPUs (Intel Xeon)."]}}